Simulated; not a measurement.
{"formula": "B6Sb", "space_group": "R-3m", "property": "band gap under pressure", "method": {"name": "r²SCAN, from cells of slightly less and more volume with the shape and atoms relaxed, at 0 K", "program": "dft", "known_error": "In our tests of r²SCAN on nine mostly stiff crystals without moments, the gap's dE/d ln V was on average 1.0 eV from the measured one and its dE/dP 7 meV per GPa, though a soft crystal's error per GPa can be many times that."}, "notes": ["The slopes leave out spin–orbit coupling, which can change them.", "The remaining notes are on the crystal's structure and ground state.", "The gap in r²SCAN is typically 20 to 30% too narrow, by our tests."], "structure": {"cell": {"a": 6.444, "c": 12.062}, "sites": [["B", "18h", 0.1015, 0.8985, 0.3806], ["B", "18h", 0.1418, 0.8582, 0.5275], ["Sb", "6c", 0, 0, 0.1104]], "relaxed_in": "r²SCAN", "starting_structure": "a calculated one from the Open Quantum Materials Database"}, "values": {"gap_slope_with_pressure_meV_per_GPa": 23.6, "gap_slope_with_log_volume_eV": -3.91, "least_direct_gap_slope_with_log_volume_eV": -5.59, "hydrostatic_bulk_modulus_GPa": 166}, "ground_state": {"method": "r²SCAN", "program": "dft", "energy_above_hull_meV_per_atom": 1, "band_gap_eV": 2.29, "band_gap_with_spin_orbit_eV": 2.28, "magnetic_order": "none"}, "notes_on_the_results": {"notes": ["With 2% less and more volume (steps of 0.02 in ln V), and the shape and atoms relaxed, the pressure changes by +3.44 and −3.19 GPa, which is a bulk modulus of 166 GPa. Each 1% of volume changes a by 0.29% and c by 0.42%.", "The r²SCAN gap changes by +76 meV when squeezed and by −81 meV when stretched, so dE/d ln V is −3.91 eV and dE/dP is 23.6 meV per GPa.", "The least direct gap changes by +111 meV when squeezed and by −112 meV when stretched, so its dE/d ln V is −5.59 eV and its dE/dP is 33.7 meV per GPa."]}, "run_times": {"this_property": ["r²SCAN relaxation in a fixed cell, 5 runs (14 atoms, 7×7×7 k-mesh): from 6 s (2 steps) to 7 s (3 steps) on 16 vCPUs, summing to 33 s.", "r²SCAN single point with band energies, 3 runs (14 atoms, bands at 45 k-points): from 13 s (4×4×4 k-mesh) to 14 s (72 k-points) on 4 vCPUs (Intel Xeon), summing to 41 s.", "Together these used 12 vCPU-minutes."]}}